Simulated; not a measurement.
{"formula": "Tl2MnBrCl3", "space_group": "Immm", "property": "effective masses", "method": {"name": "r²SCAN+U+rVV10 without spin–orbit coupling or phonons, as the bare bands' conductivity masses, averaged over each edge's carriers at 300 K", "program": "The DFT code and BoltzTraP2 26.3.1", "known_error": "We have no test on magnets, whose masses depend strongly on the functional and the U."}, "notes": ["A carrier's mass is the harmonic mean over directions.", "The distance to the next band is the least at one k-point, among the states within 0.1 eV of the edge.", "The masses are averaged over magnetic domains.", "Spin–orbit coupling on its heavy atoms can change the masses markedly.", "The moments are held in their order, which a real crystal may have lost at 300 K. Another order, even of nearly the same energy, can halve or double a heavy mass.", "These masses can depend strongly on the U, and with the same U two codes differed by a quarter in one of our tests. Real carriers in such a crystal may hop as small polarons, which are left out.", "The remaining notes are on the crystal's structure and ground state.", "In our tests on five chlorides and bromides, the gap in r²SCAN with a U was up to 1.5 eV too narrow.", "With spin–orbit coupling a gap in r²SCAN+U+rVV10 is usually too narrow, so it needn't be nearer the real one than the gap without.", "r²SCAN+U+rVV10 can choose the wrong magnetic order, or give one to a crystal that really has none."], "structure": {"cell": {"a": 4.968, "b": 5.244, "c": 15.7}, "sites": [["Tl", "4i", 0, 0, 0.3558], ["Mn", "2a", 0, 0, 0], ["Br", "2d", 0.5, 0, 0.5], ["Cl", "2b", 0, 0.5, 0.5], ["Cl", "4i", 0, 0, 0.1601]], "relaxed_in": "r²SCAN+U+rVV10 (U = 1.7 eV on Mn)", "starting_structure": "a calculated one from the Alexandria database"}, "values": {"electron_mass_mₑ": 0.64, "electron_masses_by_direction_mₑ": {"along a": 0.35, "along b": 0.57, "along c": 23}, "electron_density_of_states_mass_mₑ": 1.6, "effective_density_of_conduction_states_at_300_K_per_cm3": 5.2e+19, "distance_to_the_next_conduction_band_of_its_spin_eV": 0.12, "hole_mass_mₑ": 2.6, "hole_masses_by_direction_mₑ": {"along c": 1.6, "along b": 3.4, "along a": 4.1}, "hole_density_of_states_mass_mₑ": 2.9, "effective_density_of_valence_states_at_300_K_per_cm3": 1.3e+20, "distance_to_the_next_valence_band_of_its_spin_eV": 0.39}, "ground_state": {"method": "r²SCAN+U+rVV10", "program": "dft", "energy_above_hull_meV_per_atom": 64, "magnetic_order": "antiferromagnetic"}, "notes_on_the_results": {"notes": ["The magnetic cell is twice as large as the crystal's primitive cell. That folds the bands, so the next band can be the same one, brought from another wavevector."]}, "run_times": {"this_property": ["r²SCAN+U+rVV10 single point with band energies, 6 runs (14 atoms, 90 k-points, spin-polarised): from 16 s (bands at 46 k-points) to 60 s (bands at 320 k-points) on 16 vCPUs (Intel Xeon), summing to 4.2 min.", "BoltzTraP2, band interpolation and Boltzmann transport (14 atoms, 10 bands, 815 irreducible k-points): 23 s on 4 vCPUs (Intel Xeon).", "Together these used 68 vCPU-minutes."]}}